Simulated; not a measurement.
{"formula": "TaRuPt2", "space_group": "I4/mmm", "property": "optical response and colour of a metal", "method": {"name": "r²SCAN", "program": "dft", "known_error": "In our tests on 21 metals, its reflectance near 633 nm missed the measured one by 4 percentage points in the median, but by 19 to 28 in copper, TiN and AuAl₂, and in an earlier test by 38 in VN."}, "notes": ["The spectrum is that of independent particles, without local fields or spin–orbit coupling. The free electrons' damping isn't calculated, but taken as 0.1 eV. The transitions between bands are smeared by 0.1 eV, and their lifetimes, which would smooth peaks and dips, are left out.", "A reflectance is a flat surface's at normal incidence, and the colour is that of its mirror reflection in daylight. They and ε are means over polarisations. The film is free-standing and has that mean ε, and the sunlight is AM1.5G. The sphere is far smaller than the wavelength, and a value for a range is a mean over photon energy. The dip is the lowest clear local minimum from 390 to 750 nm, and its place is only rough.", "These are the figures of the magnetic order that is given, and can change much with that order. The plasma energy and colour can be far off if the moments are false.", "The lowest plasmon is taken as the first energy at which ε₁ rises through zero with an ε₂ under 2, or under 5 if that zero is sharp. The strongest peak of energy loss can lie far higher. Over 8 eV ε₁ often grazes zero, so the plasmon can be many eV wide, and another zero could have counted. Its energy hasn't been tested against measurement.", "The remaining notes are on the crystal's structure and ground state.", "The magnetic orders were compared without spin–orbit coupling, which is strong on Ru, and can change which is lowest.", "r²SCAN can give a metal moments that are too large, or that the real one lacks, and can choose the wrong order."], "values": {"unscreened_plasma_energy_of_free_electrons_eV": 3.72, "least_unscreened_plasma_energy_over_polarisations_eV": 3.28, "polarisation_of_plasmon_and_onset": "along c", "lowest_plasmon_eV": 14.13, "interband_onset_eV": null, "reflectance_percent": {"450 nm": 56, "550 nm": 56, "633 nm": 58, "650 nm": 59}, "permittivity_at_633_nm": {"ε1": 9.7, "ε2": 33}, "dip_in_reflectance": {"wavelength_nm": 440, "reflectance_percent": 56}, "interband_ε2": {"0.5 eV": 48, "0.75 eV": 37, "1 eV": 32, "1.25 eV": 32, "1.5 eV": 37, "2 eV": 32, "3 eV": 28, "5 eV": 11}, "colour_CIELAB": {"L*": 80, "a*": 1, "b*": 0, "C*": 1}, "sunlight_absorbed_by_an_opaque_piece_percent": 41, "daylight_through_a_10_nm_film_percent": 13, "width_of_hyperbolic_range_eV": 0.0, "absorption_of_a_small_sphere_in_water_um2_per_um3": {"400 to 700 nm": 8.0, "700 to 1350 nm": 3.0}, "mean_interband_ε2_from_800_to_2500_nm": 36}, "structure": {"cell": {"a": 3.869, "c": 8.137}, "sites": [["Ta", "2a", 0, 0, 0], ["Ru", "2b", 0, 0, 0.5], ["Pt", "4d", 0, 0.5, 0.25]], "relaxed_in": "r²SCAN", "starting_structure": "a calculated one from the Alexandria database"}, "ground_state": {"method": "r²SCAN", "program": "dft", "energy_above_hull_meV_per_atom": 79, "magnetic_order": "ferromagnetic"}, "notes_on_the_results": {"notes": ["The free electrons' plasma energy is 3.72 eV (3.3 across c and 4.5 along c). The plasmon is given for light polarised along c, where the crystal conducts best. That polarisation's ε₁ first rises through zero at 1.16 eV, but with an ε₂ of 35 that is too damped to count as a plasmon. The lowest zero that is sharp, or has little loss, is the plasmon at 14.13 eV.", "For light polarised along c, the ε₂ of the transitions between bands is already over 1 at 0.3 eV, the lowest energy that is looked at, so no onset is given. A clear window, in which it stays under 1 just above the plasmon, is looked for only where the plasmon lies under 5 eV.", "At 633 nm, depending on the polarisation, it reflects 59% across c and 56% along c, a contrast of 4 points by the unrounded values.", "The absorption of a small sphere of it in water has no strong, clear peak between 0.5 and 5 eV, but rises to 43 μm² per μm³ by 5 eV. The sphere's plasmon needs ε₁ near −3.5 and a small ε₂.", "From 0.45 eV to 1.16 eV, ε₁ is negative for one polarisation and positive for another, and that is the widest of several such stretches. But to count as hyperbolic it has to be larger in size than ε₂ in both, and no such range is 0.05 eV wide. Within that stretch it comes nearest at 0.67 eV, where ε is 17 + 40i across c and −24 + 55i along c."]}, "run_times": {"this_property": ["r²SCAN single point with independent-particle optics (4 atoms, 3,456 k-points, 74 bands, k·p interpolation between the k-points, spin-polarised): 2.9 min on 4 vCPUs (Intel Xeon)."]}}